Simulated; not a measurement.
{"formula": "Ti3AlO", "space_group": "Cmcm", "property": "electric field gradients and quadrupole couplings", "method": {"name": "r²SCAN", "program": "dft", "known_error": "In our tests on 74 crystals, 83 quadrupole couplings of various elements lay typically 10% from the measured ones, and within 25% four times in five, though small ones can be far off."}, "notes": ["The gradients are for atoms at rest. Vzz is the tensor's principal value of largest size. A coupling is the size of eQVzz/h, for the isotope's tabulated quadrupole moment Q (Stone, IAEA, INDC(NDS)-0833, 2021). A site's number counts its element's sites in the structure's order."], "caution": "Some of these results are doubtful; see the notes after them.", "structure": {"cell": {"a": 3.018, "b": 10.685, "c": 8.498}, "sites": [["Ti", "4c", 0, 0.0327, 0.25], ["Ti", "8f", 0, 0.3693, 0.0288], ["Al", "4c", 0, 0.7474, 0.25], ["O", "4a", 0, 0, 0]], "relaxed_in": "r²SCAN", "starting_structure": "a calculated one from the Open Quantum Materials Database"}, "values": {"sites": {"Ti1": {"Vzz_1e21_V_per_m2": -4.64, "asymmetry": 0.18, "isotope": "49Ti", "quadrupole_coupling_size_MHz": 27.7, "highest_NQR_line_MHz": 5.92}, "Ti2": {"Vzz_1e21_V_per_m2": 2.11, "asymmetry": 0.17, "isotope": "49Ti", "quadrupole_coupling_size_MHz": 12.6, "highest_NQR_line_MHz": 2.69}, "Al": {"Vzz_1e21_V_per_m2": 3.21, "asymmetry": 0.45, "Vzz_axis": "along a", "isotope": "27Al", "quadrupole_coupling_size_MHz": 11.4, "highest_NQR_line_MHz": 3.29}, "O": {"Vzz_1e21_V_per_m2": -1.19, "asymmetry": 0.08, "isotope": "17O", "quadrupole_coupling_size_MHz": 0.735, "highest_NQR_line_MHz": 0.22}}}, "ground_state": {"method": "r²SCAN", "program": "dft", "energy_above_hull_meV_per_atom": 2, "magnetic_order": "none"}, "notes_on_the_results": {"notes": ["By Löwdin's projections, Al's p orbital along the axis of Vzz holds 0.75 electrons, and the two across it 0.98 each on average. These counts move charge from anions to cations, so they compare only between sites with like neighbours, and to about 0.03 electron. In our tests such counts followed large changes of a gradient, but not always those of about 10%.", "At Ti1, Ti2 and O, a coarser mesh of k-points may change the gradient by up to a quarter, or by 0.04 × 10²¹ V/m² where it is small."]}, "run_times": {"this_property": ["r²SCAN single point with electric field gradients, 2 runs (10 atoms): 12 s (1,500 k-points) and 18 s (3,024 k-points) on 16 vCPUs (AMD EPYC).", "r²SCAN single point (10 atoms, 648 k-points): 24 s on 4 vCPUs (AMD EPYC).", "Together these used 9.6 vCPU-minutes."]}}